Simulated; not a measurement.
{"reaction": "SiBr → Si + Br", "what": "Loss of Br from silicon monobromide as a radical, in the gas", "about": "Each species is calculated as one uncharged molecule in vacuum, in its lowest form found, whatever its form in a real solid, liquid or vapour. Molecules are chosen to fill series, and some have never been made.", "series": ["Loss of Br from MBr as a radical, in the gas", "Loss of X from SiX as a radical, in the gas", "Loss of Br from SiBrₙ as a radical, in the gas"], "method": {"program": "The DFT code, in Gaussian basis sets, with all electrons and scalar relativity (X2C).", "structures": "Shapes, conformers and spins were searched with the learned potential OrbMol-v2. The lowest few of each spin were then relaxed in PBE0-D3(BJ), which also gave the harmonic vibrations. That used x2c-TZVPPall on C and H, and the energies' basis on other atoms.", "energies": "Single points on those structures, each with a search for lower electronic states, in x2c-TZVPPall (quadruple zeta from K on) with added diffuse functions, and with no counterpoise correction. Open shells are unrestricted, and so is a singlet where that lowers it. Each species has the spin that is lowest in ωB97M-V, which is the main method. ωB97M(2) is a double hybrid.", "CCSD(T)": "On restricted Hartree–Fock orbitals, in x2c-TZVPPall, plus MP2's change on going to x2c-QZVPPall with added diffuse functions. Hf to Hg instead have cc-pwCVTZ-PP and cc-pwCVQZ-PP, with core potentials. The valence is correlated, with any shells just under it, and the rest is frozen. It isn't extrapolated to a complete basis.", "thermal_terms": "An ideal gas at 1 bar, of rigid rotors with PBE0-D3(BJ)'s unscaled harmonic vibrations. The entropy of modes under about 100 cm⁻¹ is damped by Grimme's formula. Only one conformer counts, so entropies and free energies of floppy molecules are rough. All the methods share these terms, and the spin–orbit shift.", "charges_and_bond_orders": "Intrinsic charges and spin populations come from the DFT code's own form of intrinsic atomic orbitals, and bond orders are Wiberg–Mayer indices in similar orbitals.", "spin_orbit_coupling": "Only degenerate radicals' first-order lowering is counted, from their PBE0 orbitals, or for a free atom from the DFT code's built-in PBE atom."}, "check_against_measurements": "On 36 measured main-group bond enthalpies (nearly all to H, halogens or alkyls, and none of them to Ga or In), ωB97M-V is off by a mean of 10 kJ/mol (3.1%), and passes the marks that were set beforehand. Its changes between like molecules are 18% off, and 40 of the 40 clear ones have the right sign. The other methods' mean errors are PBE0-D3(BJ) 4.7% on 39, r²SCAN-D4 5.4% on 39, ωB97M(2) 3.3%, CCSD(T) 3.3% on 38. Cases that the two ωB97M functionals were probably fitted to don't count for those.", "check_of_the_search": "Of 139 random reactions that were searched again, with 2.5 times the effort and other random starts, 0 of 263 species and 2 of 32 saddles came out over 4 kJ/mol lower. The largest fall in a barrier was 41 kJ/mol (13%). The reaction enthalpies moved by a mean of 0.1 kJ/mol (0.04%). That leaves out 1 whose repeat hadn't ended.", "products_less_reactants": {"enthalpy_at_298_K_kJ_per_mol": {"ωB97M-V": 360.1, "PBE0-D3(BJ)": 367.7, "r²SCAN-D4": 370.9, "ωB97M(2)": 359.2, "CCSD(T)": 353.5}, "agreement": "The 5 values agree on its sign. They span 17 kJ/mol, or 5% of ωB97M-V's.", "its_parts_kJ_per_mol": {"ωB97M-V electronic energy": 373.6, "spin–orbit shift": -14.7, "PBE0-D3(BJ) zero-point energy": -2.5, "heating to 298 K": 3.7}, "PBE0-D3(BJ)_entropy_at_298_K_J_per_mol_K": 95, "ωB97M-V_Gibbs_energy_at_1_bar_kJ_per_mol": {"298 K": 332, "500 K": 312, "700 K": 292}, "D3(BJ)_dispersion's_part_of_PBE0's_value_kJ_per_mol": 3.7}, "the_broken_bond_in_PBE0-D3(BJ)": {"ligand": "Br", "distances_Å": {"Si–Br": 2.229}, "bond_order": 1.27, "relaxed_force_constant_N_per_m": 215, "ligand's_intrinsic_charge_e": -0.19, "ligand's_Bader_charge_e": -0.69, "electronic_energy_to_part_the_unrelaxed_fragments_kJ_per_mol": 380, "their_relaxation_afterwards_kJ_per_mol": {"the rest": 0, "the ligand": 0}}, "ceilings_on_the_rate": {"method": "A rough ceiling, as no path was searched: the equilibrium constant, times the rate at which the two products would rejoin if every collision of hard spheres 5 Å across did so, and at most kT/h. A barrier to rejoining, a change of spin or the need to line up makes the real rate lower, perhaps by powers of ten. It's the forward rate alone, in the high-pressure limit, so a small molecule at a reactor's pressure can be far slower, and a surface far faster. The rates aren't checked against measurements, and an error of 10 kJ/mol changes one 8-fold at 300 °C. The methods share their entropies, whose error can be tenfold too, and isn't in the spread.", "200 °C": {"log10_of_the_rate_per_s": {"ωB97M-V": -24.8, "PBE0-D3(BJ)": -25.7, "r²SCAN-D4": -26.0, "ωB97M(2)": -24.7, "CCSD(T)": -24.1}, "spread_across_methods_in_powers_of_ten": 1.9, "in_ωB97M-V": {"set_by": "the products' parting", "ΔH_kJ_per_mol": 361, "log10_of_the_prefactor_of_exp(−ΔH/RT)_per_s": 15.0}}, "300 °C": {"log10_of_the_rate_per_s": {"ωB97M-V": -17.9, "PBE0-D3(BJ)": -18.6, "r²SCAN-D4": -18.9, "ωB97M(2)": -17.8, "CCSD(T)": -17.3}, "spread_across_methods_in_powers_of_ten": 1.6, "in_ωB97M-V": {"set_by": "the products' parting", "ΔH_kJ_per_mol": 361, "log10_of_the_prefactor_of_exp(−ΔH/RT)_per_s": 15.0}}, "400 °C": {"log10_of_the_rate_per_s": {"ωB97M-V": -13.1, "PBE0-D3(BJ)": -13.7, "r²SCAN-D4": -13.9, "ωB97M(2)": -13.0, "CCSD(T)": -12.5}, "spread_across_methods_in_powers_of_ten": 1.3, "in_ωB97M-V": {"set_by": "the products' parting", "ΔH_kJ_per_mol": 361, "log10_of_the_prefactor_of_exp(−ΔH/RT)_per_s": 15.0}}}, "species": [{"species": "SiBr", "name": "silicon monobromide", "formula": "BrSi", "spin": "doublet", "⟨S²⟩_in_ωB97M-V": 0.752, "spins_tried": ["doublet", "quartet"], "starts_relaxed": {"by the learned potential": 18, "by DFT, until clearly higher": 2}, "in_PBE0-D3(BJ)": {"bonds_to_the_centre": [{"ligand": "Br", "count": 1, "distances_Å": {"Si–Br": 2.229}, "bond_order": 1.27, "relaxed_force_constant_N_per_m": 215, "ligand's_intrinsic_charge_e": -0.19}], "centre's_charge_e": {"intrinsic": 0.19, "Bader": 0.69}, "centre's_intrinsic_spin_population": 0.95, "dipole_moment_D": 0.73, "highest_filled_level_eV": -5.25, "orbital_gap_eV": 2.11, "zero_point_energy_kJ_per_mol": 2.5, "entropy_at_298_K_J_per_mol_K": 247, "strongest_harmonic_infrared_bands_[cm⁻¹,km/mol]": [[420, 70]], "atoms_Å": "Si 0.000 0.000 0.000; Br -0.304 1.059 1.937"}}, {"species": "Si", "name": "silicon atom", "formula": "Si", "spin": "triplet", "⟨S²⟩_in_ωB97M-V": 2.002, "spins_tried": ["singlet", "triplet"], "electronic_energies_of_other_low_spins_over_this_one_kJ_per_mol": {"broken-symmetry singlet (a mixture of spins, with ⟨S²⟩ = 1.00 in ωB97M-V)": {"ωB97M-V": 36.5, "PBE0-D3(BJ)": 24.8, "r²SCAN-D4": 25.7, "ωB97M(2)": 41.6}}, "in_PBE0-D3(BJ)": {"centre's_intrinsic_spin_population": 2.0, "dipole_moment_D": 0.0, "highest_filled_level_eV": -5.61, "orbital_gap_eV": 2.22, "zero_point_energy_kJ_per_mol": 0.0, "entropy_at_298_K_J_per_mol_K": 168, "atoms_Å": "Si 0.000 0.000 0.000"}}, {"species": "Br", "name": "bromine atom", "formula": "Br", "smiles": "[Br]", "spin": "doublet", "⟨S²⟩_in_ωB97M-V": 0.752}], "run_times": ["search over shapes, conformers and spins, with the learned potential OrbMol-v2 (2 atoms): 9 s on 4 vCPUs (AMD EPYC).", "PBE0-D3(BJ) relaxations and vibrations, in the DFT code, 3 runs (1 to 2 atoms): 7 to 37 s each on 4 vCPUs (AMD EPYC, Intel Xeon).", "single points in four functionals, with PBE0's charges and bond orders, in the DFT code, 4 runs (1 to 2 atoms): 7 to 25 s each on 4 vCPUs (AMD EPYC, Intel Xeon).", "CCSD(T) in a triple-zeta basis, and MP2 in a quadruple-zeta one, in the DFT code, 3 runs (1 to 2 atoms): 4 to 12 s each on 4 vCPUs (AMD EPYC).", "PBE0-D3(BJ) single points of the two unrelaxed fragments, in the DFT code (1 atoms): 6 s on 4 vCPUs (AMD EPYC)."]}